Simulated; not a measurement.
{"material": "amorphous Ta₅₄Ge₂₆Ti₂₀ oxide", "nominal_atomic_percent": {"Ge": 7.95, "O": 69.42, "Ta": 16.51, "Ti": 6.12}, "how_its_cells_were_made": "The learned potential PET-MAD-S 1.6 cooled 6 melts of about 99 atoms (starting temperature 3900 to 4400 K) at 85 to 97 K/ps, with its pressure corrected to DFT's, to 45% of their starting temperature, and then to 300 K in a few ps. VASP, in r²SCAN+rVV10 without spin, then relaxed each glass's atoms and volume at 0 K. Springs kept the hot anions from pairing. So fast a quench leaves more disorder than a real glass has, and the composition may really crystallise or unmix.", "cell": "Number 1 of 6. One cell's values scatter about the glass's.", "atoms_in_the_cell": {"Ge": 8, "O": 68, "Ta": 16, "Ti": 6}, "structure": {"method": "A learned potential's quench, last relaxed in r²SCAN+rVV10 by our DFT code.", "cubic_cell_side_angstrom": 10.995, "positions_angstrom": {"Ge": [[9.94, 9.29, 3.65], [10.61, 5.32, 0.1], [2.24, 0.44, 7.49], [6.12, 0.89, 3.2], [2.85, 2.47, 1.04], [5.72, 8.61, 6.93], [3.82, 9.94, 2.31], [9.81, 4.28, 8.47]], "O": [[8.54, 1.86, 1.01], [4.82, 1.15, 4.35], [7.9, 10.58, 8.11], [2.83, 3.75, 5.21], [0.74, 8.02, 0.32], [7.74, 7.12, 2.8], [2.22, 6.6, 3.83], [7.56, 1.77, 5.97], [4.81, 6.11, 4.57], [0.46, 8.68, 4.28], [10.48, 5.92, 8.57], [9.59, 9.1, 1.94], [10.42, 3.34, 7.15], [8.43, 7.89, 8.59], [6.22, 2.54, 2.6], [1.28, 5.7, 10.6], [6.97, 10.83, 10.57], [7.73, 5.34, 5.05], [3.28, 0.84, 0.61], [0.71, 10.6, 1.78], [9.08, 2.95, 3.87], [5.4, 10.71, 2.13], [0.51, 4.88, 5.22], [7.97, 4.47, 1.6], [6.42, 5.27, 10.59], [5.74, 5.73, 1.98], [2.64, 10.77, 3.32], [4.35, 3.67, 9.27], [3.31, 0.36, 8.86], [7.03, 8.04, 0.17], [9.79, 7.01, 6.08], [0.89, 10.66, 10.25], [4.93, 1.7, 7.1], [7.72, 0.48, 3.76], [1.94, 3.11, 10.68], [10.69, 4.57, 1.68], [0.66, 0.94, 8.0], [6.48, 2.86, 10.83], [2.61, 8.71, 9.35], [0.35, 1.96, 4.82], [5.71, 5.17, 7.65], [10.09, 6.57, 3.69], [3.33, 6.63, 1.3], [9.39, 9.8, 10.17], [4.13, 7.87, 6.83], [9.35, 1.35, 9.41], [6.72, 7.43, 6.14], [4.25, 8.48, 3.2], [9.28, 6.46, 0.29], [5.89, 8.83, 8.67], [1.88, 4.01, 7.81], [10.25, 0.03, 3.86], [5.86, 10.25, 6.35], [4.11, 3.68, 1.15], [2.49, 1.67, 6.3], [10.16, 3.89, 10.16], [10.91, 1.95, 2.06], [10.77, 9.19, 8.01], [6.85, 2.08, 8.68], [3.31, 6.21, 9.47], [5.58, 3.7, 5.37], [8.08, 4.38, 8.43], [9.66, 0.42, 6.47], [2.29, 9.91, 6.68], [8.59, 8.85, 4.62], [3.28, 9.25, 0.72], [1.32, 7.21, 6.67], [2.31, 2.34, 2.68]], "Ta": [[6.07, 5.53, 5.81], [5.97, 3.92, 1.36], [9.12, 1.31, 4.86], [7.52, 6.46, 1.13], [4.22, 2.46, 5.53], [10.75, 9.58, 0.52], [7.45, 9.15, 9.69], [2.66, 4.38, 9.43], [1.06, 0.92, 3.16], [10.04, 10.97, 8.29], [6.33, 4.07, 9.12], [2.51, 7.33, 10.83], [1.09, 3.35, 6.03], [9.45, 3.16, 2.03], [6.64, 0.81, 7.23], [0.65, 6.82, 4.84]], "Ti": [[7.77, 1.43, 10.39], [8.54, 6.98, 4.55], [10.0, 7.51, 7.79], [2.67, 10.57, 10.37], [3.91, 6.75, 3.11], [2.52, 8.32, 7.47]]}}, "density": {"method": "The volume that VASP's r²SCAN+rVV10 gave after the learned potential's quench.", "known_error": "It was 4% from the measured density (root mean square) in 45 oxide glasses and dense films.", "g_per_cm3": 6.06}, "thermal_conductivity": {"method": "Calculated by the harmonic theory of Allen and Feldman, in r²SCAN+rVV10 without spin, by our plane-wave PAW DFT code. That relaxed the cell's atoms again at its volume, to 0.003 eV/Å, and found its force constants by perturbation theory, at 500 eV and Γ. They were interpolated to 4×4×4 wavevectors, with the long-ranged forces of the Born charges. A mode's diffusivity sums its couplings to the others by the heat flux, and we gave that sum's delta function a Gaussian's standard deviation of 1.1 meV, which is four spacings of the lower half of the modes. The modes have Bose–Einstein statistics, and the structure is frozen at every temperature. Anharmonicity, the long free paths of sound waves, any electrons' heat and a film's interfaces are left out.", "known_error": "It usually reads low, and it failed its check on films. For about 55 bulk oxide glasses at room temperature, it gave a median 0.8 of the measured value, and 0.65 to 1.1 for eight in ten. About a quarter of those were measured as diffusivities, which we multiplied by our own heat capacities. For 19 oxide and nitride films the median was 0.8 too, but that range was 0.5 to 1.6, and it predicted the changes between one laboratory's films no better than assuming none. In–Zn and In–Ga–Zn oxides read 0.45 to 0.75, and no oxide of Hf or Zr could be checked. Other temperatures are nearly unchecked, and the cold values can be much lower still, as Si₃N₄'s was at 100 K.", "cautions": ["Some of these results are doubtful; see the notes after them."], "at_300_k_w_per_m_k": 0.703, "along_x_y_and_z_at_300_k_w_per_m_k": [0.684, 0.704, 0.723], "by_temperature_w_per_m_k": {"100 K": 0.386, "150 K": 0.509, "200 K": 0.594, "250 K": 0.656, "300 K": 0.703, "400 K": 0.766, "500 K": 0.804, "600 K": 0.828}, "notes_on_the_results": {"cautions": ["In this cell, some interpolated modes away from Γ are imaginary, and are left out."]}}, "dielectric_response": {"method": "Perturbation theory in r²SCAN+rVV10 by our DFT code, on a shifted 2×2×2 mesh, with the ions' part from the harmonic modes at Γ. One soft mode can dominate that part in a cell.", "known_error": "These weren't themselves checked against measurements. In 356 oxide cells both constants were a median 2% above those of a method in VASP, whose static constant erred by about 25% against measured oxides. That one was 1.6 to 1.8 times too high for five of nine films with much La or Zr, and only 0.4 to 0.6 of the four highest measured constants, those of Nb₂O₅, SrTa₂O₆, LaLuO₃ and a bismuth borate.", "electronic_dielectric_constant": 4.07, "static_dielectric_constant": 17.4, "mean_born_charges_e": {"Ge": 3.88, "O": -2.34, "Ta": 6.21, "Ti": 4.77}}, "run_times": ["r²SCAN+rVV10 relaxation, perturbation theory with a field and Allen–Feldman sums in our DFT code (98 atoms): 532 s on 16 vCPUs (AMD EPYC)."]}